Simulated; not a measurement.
{"formula": "Al2Np2O5", "space_group": "P4/mmm", "property": "magnetic ground state among collinear orders", "method": {"name": "r²SCAN", "program": "dft", "known_error": "On compounds of Ce, Yb and the actinides in our tests, it told rightly whether a magnet has a net moment or is an antiferromagnet in 29 of 41, and gave moments to 30 of 43 that have no magnetic order."}, "notes": ["The moments are spins alone, and a site's is that within a sphere whose radius is about 0.4 of its atom's shortest bond.", "A label such as Np1 counts that element's sites, in the structure's order.", "The values with spin–orbit coupling rest on a further run, with no atom moved and the spins started along c. All the others leave it out. A small change in an actinide's spin doesn't show that the coupling matters little.", "A partly filled 5f shell has several states in r²SCAN, and a calculation can end in one that is up to 0.1 eV per atom above the lowest, with another gap and another ranking of the magnetic orders.", "The moments on neptunium are the spins alone, without the orbital moment, which opposes the spin and is usually as large or larger. The real moments on neptunium, and their order, may be quite different, or they may vanish.", "The fillings of the 5f orbitals in these states weren't compared, so some of the difference between them may not be a coupling of the spins.", "r²SCAN puts the filled 5f levels of neptunium too high and the empty ones too low, so the real gap may be much wider than r²SCAN's, as it was by 1.5 to 2 eV in our tests of three dioxides.", "With spin–orbit coupling a gap in r²SCAN is usually too narrow, so it needn't be nearer the real one than the gap without."], "caution": "Some of these results are doubtful; see the notes after them.", "values": {"magnetic_order": "antiferromagnetic", "kind_of_order_is_decided_in_this_method": true, "net_moment_μB_per_formula_unit": 0.0, "site_moments_μB": {"Np1": [3.59, -3.59], "Np2": [3.63, -3.63]}, "with_spin_orbit": {"sizes_of_spin_moments_μB": {"Np": 3.48}}, "without_it_on_the_same_k_points": {"sizes_of_spin_moments_μB": {"Np": 3.61}}, "list_of_orders": [{"order": "the ground state's order (spins opposed in all of the Np1–Np2 pairs at 3.67 Å, half of the Np1–Np1 pairs at 3.74 Å, half of the Np1–Np2 pairs at 5.24 Å and all of the Np1–Np1 pairs at 5.30 Å)", "energy_meV_per_magnetic_atom": -42}, {"order": "spins opposed in half of the Np1–Np2 pairs at 3.67 Å, half of the Np1–Np1 pairs at 3.74 Å, half of the Np1–Np2 pairs at 5.24 Å and all of the Np1–Np1 pairs at 5.30 Å", "energy_meV_per_magnetic_atom": -37}, {"order": "spins opposed in none of the Np1–Np2 pairs at 3.67 Å, half of the Np1–Np1 pairs at 3.74 Å, half of the Np1–Np2 pairs at 5.24 Å and all of the Np1–Np1 pairs at 5.30 Å", "energy_meV_per_magnetic_atom": -31}, {"order": "parallel spins", "energy_meV_per_magnetic_atom": 0}]}, "structure": {"cell": {"a": 3.746, "c": 7.359}, "sites": [["Al", "2g", 0, 0, 0.2565], ["Np", "1c", 0.5, 0.5, 0], ["Np", "1d", 0.5, 0.5, 0.5], ["O", "1a", 0, 0, 0], ["O", "4i", 0, 0.5, 0.2529]], "relaxed_in": "r²SCAN", "starting_structure": "a calculated one from the Open Quantum Materials Database"}, "ground_state": {"method": "r²SCAN", "program": "dft", "energy_above_hull_meV_per_atom": 109}, "notes_on_the_results": {"notes": ["By their coarse meshes of k-points, the list's energies can be several meV off.", "Spins are opposed in all of the Np1–Np2 pairs at 3.68 Å and in half of the Np1–Np1 pairs at 3.75 Å. The spins form alternating (102) layers, 2.6 Å apart. The pairs that O bridges at over 140° are Np–O–Np at 5.25 Å (179°), half opposed; and Np–O–Np at 5.30 Å (180°), all opposed.", "This is the lowest state found from nine collinear starts. The list's distances and energies, per Np, are from rougher runs with fewer k-points, on the structure relaxed from parallel spins. With the two compared states relaxed and with the full k-points, this state lies 46 meV per Np below parallel spins. The list leaves out further states, from −7.7 up.", "In its magnetic order, a distortion strains the crystal by up to 0.4% and shifts atoms by up to 0.02 Å, which is averaged out in the structure that is given. Before that averaging, Np1 has 12 O (4 at 2.62, 4 at 2.65 and 4 at 2.66 Å)."]}}